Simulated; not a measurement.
{"formula": "CoIr2", "space_group": "P-3m1", "property": "magnetic moments under pressure", "method": {"name": "r²SCAN, from cells of slightly less and more volume with the shape and atoms relaxed, at 0 K", "program": "dft", "known_error": "In our tests of r²SCAN on three strongly magnetic metals, the net moment's fall with pressure was within 12% of the measured one in two of them, but three times too small in YFe₂, and in 29 crystals whose d ln m/d ln V was 1 or more, another meta-GGA found no magnetic order in half, and typically differed by a factor of two in the rest."}, "notes": ["The values leave out spin–orbit coupling.", "The remaining notes are on the crystal's structure and ground state.", "r²SCAN puts the magnetic metals Cr, Fe and Co too low in energy beside many of their compounds, so one that has been made can seem unstable, most of all where that element is among its competing phases.", "r²SCAN can give a metal moments that are too large, or that the real one lacks, and can choose the wrong order."], "structure": {"cell": {"a": 2.677, "c": 6.416}, "sites": [["Co", "1a", 0, 0, 0], ["Ir", "2d", "1/3", "2/3", 0.3224]], "relaxed_in": "r²SCAN", "starting_structure": "a calculated one from the Alexandria database"}, "values": {"log_moment_slope_with_log_volume": 1.29, "hydrostatic_bulk_modulus_GPa": 310}, "ground_state": {"method": "r²SCAN", "program": "dft", "energy_above_hull_meV_per_atom": 38, "magnetic_order": "antiferromagnetic"}, "notes_on_the_results": {"notes": ["With 2% less and more volume (steps of 0.02 in ln V), and the shape and atoms relaxed, in the same magnetic order, the pressure changes by +6.51 and −5.91 GPa, which is a bulk modulus of 310 GPa. Each 1% of volume changes a by 0.31% and c by 0.37%.", "The integral of the spin density's size, which is 0.90 μB per atom, changes by −2.61% when squeezed and by +2.54% when stretched, so d ln m/d ln V is 1.29."]}, "run_times": {"this_property": ["r²SCAN relaxation in a fixed cell, 5 runs (6 atoms, 1,296 k-points, spin-polarised): from 10 s (1 step) to 14 s (3 steps) on 16 vCPUs (AMD EPYC), summing to 57 s."]}}